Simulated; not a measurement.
{"formula": "PbO2", "space_group": "Pnma", "property": "orbital make-up of the electronic states", "method": {"name": "r²SCAN, with Löwdin's projections of the states", "program": "our DFT code", "known_error": "In our tests on 61 crystals, our DFT code and VASP agreed within 0.05 eV on a centre and 1 point on a share nine times in ten, but another choice of orbitals often changes a share by 10 to 60% of itself, and typically moves a centre by 0.1 eV, or by 0.3 for an early metal's d and 0.7 for a metal's p."}, "notes": ["Our DFT code projects the states on free atoms' orbitals, made orthogonal by Löwdin's method, and our own script averages over energy, so counts and shares are approximate.", "A shell's centre is the mean energy of the middle 80% of its filled states, over all its element's atoms, and its marks are the means around their 10% and 90% points. Its count includes its share of the bonds, so a formally empty shell has one too.", "What a shell has below the lowest energy that is counted, as in the 2s bands of N, O and F, is left out, so its count can be short.", "Energies are from the Fermi level, and states are counted down to −12 eV, or −17 for Pb 6s. A shell may have gaps between its marks, so its centre is a mean and needn't be a level. Weight in a distant band can pull a mark far out, and the centre too.", "Densities of states are of both spins, and are converged to about 5%, except beside narrow peaks and in dips. Those at the Fermi level are averaged over about 0.1 eV, so beside a steep edge they take in its tail.", "The rest of the states lies in shells that aren't named, such as most elements' outer s, or in no orbital, as between the atoms.", "These states are calculated without spin–orbit coupling, which would split Pb 6p."], "caution": "The crystal's structure or ground state is in some doubt; see the notes after the results.", "values": {"filled_shells": {"Pb 6s": {"electrons_per_atom": 1.0, "centre_eV": -6.79, "lower_mark_eV": -7.6, "upper_mark_eV": -5.0}, "Pb 6p": {"electrons_per_atom": 0.9, "centre_eV": -3.1, "lower_mark_eV": -4.2, "upper_mark_eV": -1.7}, "O 2p": {"electrons_per_atom": 4.8, "centre_eV": -1.83, "lower_mark_eV": -5.1, "upper_mark_eV": -0.3}}, "states_at_the_fermi_level_per_eV_per_atom": null, "mean_states_per_eV_per_atom_in_ranges_from_the_fermi_level": {"−1.5 to 0 eV": 1.08, "−0.3 to 0 eV": 1.18, "0 to 0.3 eV": 0.002, "0 to 1.5 eV": 0.014}, "shares_at_the_fermi_level_percent": {"O 2p": 98, "the rest": 2}, "states_at_the_fermi_level_per_eV_per_atom_of_its_element": null}, "structure": {"cell": {"a": 8.086, "b": 3.512, "c": 5.634}, "sites": [["Pb", "4c", 0.1643, 0.25, 0.1499], ["O", "4c", 0.3642, 0.25, 0.8816], ["O", "4c", 0.3899, 0.25, 0.3956]], "relaxed_in": "r²SCAN", "starting_structure": "a calculated one from the Materials Project"}, "ground_state": {"method": "r²SCAN", "program": "our DFT code", "energy_above_hull_meV_per_atom": 65, "magnetic_order": "none"}, "notes_on_the_results": {"notes": ["No value is given for the states at the Fermi level, since the states vary too steeply with energy there for an average to describe them.", "Within 1.5 eV of the Fermi level the density of states, per eV and atom and averaged over about 0.1 eV, is highest (1.72) at −0.50 eV. It stays above half of that from −0.97 to −0.08 eV. Within 1.5 eV of the Fermi level it is lowest (0.004) at +0.20 eV.", "The remaining notes are on the crystal's structure and ground state.", "The crystal lies 65 meV per atom above another structure of this formula, a measured one (COD 9014175) in space group P4_2/mnm.", "The ground state's bands, in r²SCAN, touch or overlap only slightly, and that functional can close a real gap."]}, "run_times": {"this_property": ["Our DFT code, r²SCAN single point with density of states (12 atoms, 350 k-points, 1,824-point k-mesh for the density of states): 15 s on 16 vCPUs (AMD EPYC)."]}}